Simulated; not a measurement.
{"formula": "Ba2ZrOSe3", "space_group": "Immm", "property": "Bader charges", "method": {"name": "r²SCAN+rVV10, with Bader's analysis of the density", "program": "our DFT code", "known_error": "In our tests on over 100 crystals, our DFT code's and VASP's mean charges of an element differed by 0.01 e in the median, and by about 0.3 e at most, in perchlorates, where our DFT code's match a calculation with all the electrons."}, "notes": ["Sites are numbered by element in the order of the structure's list, and are given only where an element's atoms differ by 0.05 e or more.", "A Bader charge is not an oxidation state: in a salt it's usually smaller, and in an alloy it also counts how the atoms share the space.", "Our own script averages the atoms' charges, and gives any maximum of the density on a bond between two like atoms of a non-metal or metalloid to those atoms.", "The remaining notes are on the crystal's structure and ground state.", "The gap in r²SCAN+rVV10 is typically 20 to 30% too narrow, by our tests."], "structure": {"cell": {"a": 4.147, "b": 5.289, "c": 16.981}, "sites": [["Ba", "4i", 0, 0, 0.353], ["Zr", "2a", 0, 0, 0], ["O", "2b", 0, 0.5, 0.5], ["Se", "2d", 0.5, 0, 0.5], ["Se", "4i", 0, 0, 0.1624]], "relaxed_in": "r²SCAN+rVV10", "starting_structure": "a calculated one from the Alexandria database"}, "values": {"mean_charges_e": {"Ba": 1.46, "Zr": 2.32, "O": -1.32, "Se": -1.3}, "charges_of_unlike_sites_e": {"Se1": -1.26, "Se2": -1.33}, "mean_basin_volumes_Å3": {"Ba": 26.8, "Zr": 12.2, "O": 16.4, "Se": 34.7}}, "ground_state": {"method": "r²SCAN+rVV10", "program": "our DFT code", "energy_above_hull_meV_per_atom": 98, "magnetic_order": "none"}, "run_times": {"this_property": ["Our DFT code, r²SCAN+rVV10 single point with Bader charges (7 atoms, 240 k-points): 13 s on 4 vCPUs (AMD EPYC)."]}}